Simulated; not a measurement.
{"formula": "K4NaH5", "space_group": "R-3m", "property": "band gap", "method": {"name": "HSE06, without phonons or spin–orbit coupling, but for the values that name the coupling", "program": "dft", "known_error": "In our tests on crystals other than halides to which it gave 4 to 6 eV, HSE06 missed 14 measured band gaps by 0.4 eV on average, nearly always too narrow, and 28 edges of absorption by as much, either way."}, "notes": ["Coordinates of k are in the reciprocal axes of the conventional cell."], "values": {"band_gap_eV": 4.46, "gap_type": "indirect", "valence_top_at": "zone-boundary point k = (0, 0.5, 1)", "conduction_bottom_at": "zone-boundary point k = (0.5, 0, 0.5)", "least_direct_gap_eV": 4.5, "least_direct_gap_at": "zone-boundary point k = (0.5, 0, 0.5)", "band_gap_with_spin_orbit_eV": 4.46}, "structure": {"cell": {"a": 3.875, "c": 47.878}, "sites": [["K", "6c", 0, 0, 0.2014], ["K", "6c", 0, 0, 0.3959], ["Na", "3a", 0, 0, 0], ["H", "3b", 0, 0, 0.5], ["H", "6c", 0, 0, 0.0973], ["H", "6c", 0, 0, 0.3056]], "relaxed_in": "r²SCAN", "starting_structure": "a calculated one from the Alexandria database"}, "ground_state": {"method": "r²SCAN", "program": "dft", "energy_above_hull_meV_per_atom": 22, "band_gap_eV": 3.86, "magnetic_order": "none"}, "notes_on_the_results": {"notes": ["At their nearest, the two edges' k-points lie 0.20 Å⁻¹ apart.", "Spin–orbit coupling doesn't change the gap in r²SCAN on this structure, and so is taken not to change HSE06's."]}, "run_times": {"this_property": ["HSE06 single point with band energies (10 atoms, 25 k-points, bands at 4 k-points): 6 s on 16 vCPUs (AMD EPYC).", "r²SCAN+SOC single point with band energies (10 atoms, 49 k-points, with a search for the band edges over many further k-points): 3 s on 16 vCPUs (AMD EPYC).", "Together these used 2.4 vCPU-minutes.", "Of these, the runs added for a study of the band edges with spin–orbit coupling (methods run: r²SCAN+SOC) used 48 vCPU-seconds.", "A calculation may also rest on runs that weren't added for it."]}}